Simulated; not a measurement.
{"formula": "MgAu5Ga", "space_group": "P4/mmm", "property": "surface energy and work function", "of": {"face": "(1 0 0)", "termination": "half a plane of MgAu2, with Au3Ga at 2.12 Å beneath it as cut"}, "method": {"name": "r²SCAN on a slab", "program": "dft", "known_error": "In our r²SCAN tests, work functions were 0.2 eV too low on average and up to 0.7 (37 faces of 16 crystals), and five elements' mean surface energies within 21% of measurement; compounds' are untested."}, "notes": ["The surface stress is rough: in our test on one face of a metal, it went from 0.8 to 1.9 N/m with the mesh and the thickness.", "The cut leaves half of one plane on each side, and a face that ends in a whole plane can have very different values.", "The cut breaks 23.6 Au–Au (2.89 to 3.06 Å), 13.5 Mg–Au (2.89 to 2.99 Å) and 6.7 Au–Ga (2.61 Å) bonds per nm², for the two new faces together.", "The slab is bare and stoichiometric. A learned potential (PET-OMat) chose its cut and starting positions, from which r²SCAN relaxed it. A reconstruction may have been missed, and no other thickness was tried.", "The values leave out spin–orbit coupling."], "values": {"surface_energy_J_per_m2": 0.93, "work_function_eV": 4.57, "tensile_surface_stress_averaged_over_directions_N_per_m": 0.8, "outer_atoms_move_out_from_slab_middle_A": {"Mg": -0.18, "Au": -0.2}}, "structure": {"cell": {"a": 4.231, "c": 7.003}, "sites": [["Mg", "1a", 0, 0, 0], ["Au", "1c", 0.5, 0.5, 0], ["Au", "4i", 0, 0.5, 0.2812], ["Ga", "1d", 0.5, 0.5, 0.5]], "relaxed_in": "r²SCAN", "starting_structure": "a calculated one from the Alexandria database", "slab": {"atoms": 56, "thickness_A": 16.9, "surface_cell": {"a": 4.23, "b": 14.01, "gamma": 90.0}}}, "ground_state": {"method": "r²SCAN", "program": "dft", "energy_above_hull_meV_per_atom": 21, "magnetic_order": "none"}, "notes_on_the_results": {"notes": ["Another cut of this face gives 0.96 J/m², as the mean of its two sides."]}, "run_times": {"this_property": ["The learned potential PET-OMat, first guess at the structure, which DFT may not use (7 atoms): 8 s on 4 vCPUs (Intel Xeon).", "The learned potential PET-OMat, screening and relaxations of candidate slabs, 3 runs (at most 112 atoms): from 33 s (1 face) to 4.5 min (13 faces) on 16 vCPUs, summing to 6.5 min.", "r²SCAN relaxation in a fixed cell (35 atoms, 28 k-points, cell with vacuum, 5 steps): 5 s on one H100 GPU.", "r²SCAN relaxation in a fixed cell, 4 runs (cell with vacuum): from 12 s (14 atoms, 81 k-points, 4 steps) to 79 s (56 atoms, 27 k-points, 5 steps) on 16 vCPUs, summing to 2.9 min.", "r²SCAN single point, 6 runs: from 28 s (7 atoms, 1,690 k-points) to 8.3 min (35 atoms, 60 k-points, cell with vacuum) on 4 vCPUs (Intel Xeon), summing to 14 min.", "r²SCAN single point, 4 runs: from 15 s (14 atoms, 832 k-points) to 88 s (56 atoms, 52 k-points, cell with vacuum) on 16 vCPUs (AMD EPYC), summing to 3.3 min.", "Together these used 4.3 vCPU-hours and 5 s of an H100.", "These runs were for 5 cuts of its faces together."]}}